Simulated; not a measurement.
{"formula": "La2N2Se", "space_group": "C2/c", "property": "effective masses", "method": {"name": "r²SCAN without spin–orbit coupling or phonons, as the bare bands' conductivity masses, averaged over each edge's carriers at 300 K", "program": "The DFT code and BoltzTraP2 26.3.1", "known_error": "In our tests against HSE06 with spin–orbit coupling, r²SCAN's mean masses were 8% off for the electrons of 12 semiconductors and 13% off for the holes of nine, which were mostly too light."}, "notes": ["A carrier's mass is the harmonic mean over directions.", "The distance to the next band is the least at one k-point, among the states within 0.1 eV of the edge.", "Coordinates of k are in the reciprocal axes of the conventional cell."], "structure": {"cell": {"a": 14.236, "b": 4.257, "c": 6.76, "beta": 100.94}, "sites": [["La", "8f", 0.1474, 0.2162, 0.148], ["N", "8f", 0.2226, 0.3677, 0.5305], ["Se", "4e", 0, 0.7237, 0.25]], "relaxed_in": "r²SCAN", "starting_structure": "a calculated one from the Alexandria database"}, "values": {"electron_mass_mₑ": 0.53, "electron_masses_by_direction_mₑ": {"along c": 0.39, "along b": 0.61, "normal to the bc plane": 0.71}, "electron_density_of_states_mass_mₑ": 0.53, "effective_density_of_conduction_states_at_300_K_per_cm3": 9.7e+18, "conduction_bottom_at": "zone-boundary point k = (1, 0, 0)", "distance_to_the_next_conduction_band_eV": 0.8, "hole_mass_mₑ": 0.73, "hole_masses_by_direction_mₑ": {"along b": 0.31, "at 14° from [10−1]": 1.3, "at 26° from [101]": 7.2}, "hole_density_of_states_mass_mₑ": 2.5, "effective_density_of_valence_states_at_300_K_per_cm3": 1e+20, "valence_top_at": "near k = (1, 0.43, 0)", "distance_to_the_next_valence_band_eV": 0.15}, "ground_state": {"method": "r²SCAN", "program": "dft", "energy_above_hull_meV_per_atom": 0, "magnetic_order": "none"}, "notes_on_the_results": {"notes": ["The remaining notes are on the crystal's structure and ground state.", "At its size, the gap in r²SCAN is typically 20 to 40% too narrow, by our tests, and can be under half the real one."]}, "run_times": {"this_property": ["r²SCAN single point with band energies, 5 runs (10 atoms, 135 k-points): from 6 s (bands at 80 k-points) to 14 s (bands at 320 k-points) on 16 vCPUs (AMD EPYC), summing to 59 s.", "BoltzTraP2, band interpolation and Boltzmann transport (10 atoms, 4 bands, 582 irreducible k-points): 5 s on 4 vCPUs (AMD EPYC).", "Together these used 16 vCPU-minutes."]}}